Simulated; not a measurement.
{"formula": "Y2WMnSi2C", "space_group": "Cm", "property": "magnetic moments under pressure", "method": {"name": "r²SCAN, from cells of slightly less and more volume with the shape and atoms relaxed, at 0 K", "program": "dft", "known_error": "In our tests of r²SCAN on three strongly magnetic metals, the net moment's fall with pressure was within 12% of the measured one in two of them, but three times too small in YFe₂, and in 29 crystals whose d ln m/d ln V was 1 or more, another meta-GGA found no magnetic order in half, and typically differed by a factor of two in the rest."}, "notes": ["The values leave out spin–orbit coupling.", "The remaining notes are on the crystal's structure and ground state.", "r²SCAN can give a metal moments that are too large, or that the real one lacks, and can choose the wrong order."], "structure": {"cell": {"a": 10.824, "b": 3.843, "c": 7.037, "beta": 125.9}, "sites": [["Y", "2a", 0, 0, 0], ["Y", "2a", 0.1422, 0, 0.5889], ["W", "2a", 0.3661, 0, 0.2136], ["Mn", "2a", 0.7756, 0, 0.3741], ["Si", "2a", 0.4271, 0, 0.6169], ["Si", "2a", 0.705, 0, 0.9628], ["C", "2a", 0.5739, 0, 0.2957]], "relaxed_in": "r²SCAN", "starting_structure": "a calculated one from the Open Quantum Materials Database"}, "values": {"log_moment_slope_with_log_volume": 2.43, "hydrostatic_bulk_modulus_GPa": 119}, "ground_state": {"method": "r²SCAN", "program": "dft", "energy_above_hull_meV_per_atom": 27, "magnetic_order": "antiferromagnetic"}, "notes_on_the_results": {"notes": ["With 2% less and more volume (steps of 0.02 in ln V), and the shape and atoms relaxed, in the same magnetic order, the pressure changes by +2.50 and −2.27 GPa, which is a bulk modulus of 119 GPa. Each 1% of volume changes a by 0.28%, b by 0.42% and c by 0.30%, and the angles too.", "The integral of the spin density's size, which is 0.49 μB per atom, changes by −4.96% when squeezed and by +4.75% when stretched, so d ln m/d ln V is 2.43."]}, "run_times": {"this_property": ["r²SCAN relaxation in a fixed cell, 7 runs (14 atoms, 450 k-points, spin-polarised): from 47 s (3 steps) to 2.5 min (5 steps) on 16 vCPUs, summing to 9.1 min."]}}